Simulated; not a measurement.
{"formula": "La5RhGa2", "space_group": "Pbam", "property": "relaxed structure and formation energy", "method": {"name": "r²SCAN", "program": "dft", "known_error": "On alloys and other crystals with few anions or none in our tests, it missed measured formation enthalpies by 0.05 eV per atom and volumes by 1.5% on average. Its competing phases and elements may have used any of our builds. Put on one zero, their energies agreed within 0.13 meV per atom in nine of ten, but about one magnetic run in fifty ended in another state."}, "notes": ["The hull is built from a list of measured and predicted phases of these elements, in the same method. Most of those were relaxed by a learned potential and then loosely by DFT, which in a few left the potential's cell as it was.", "In our tests the cohesive energies of 22 transition metals missed by 0.4 eV per atom on average, and a compound carries its elements' errors in proportion.", "The states at the Fermi level are averaged over about 0.1 eV.", "A label such as La1 counts that element's sites, in the structure's order.", "The formation energy is relative to double hcp La, fcc Rh and α-Ga.", "Our list of phases has no other structure of this formula, so none was compared."], "structure": {"cell": {"a": 8.054, "b": 12.255, "c": 4.802}, "sites": [["La", "2a", 0, 0, 0], ["La", "4g", 0.1409, 0.2961, 0], ["La", "4h", 0.1889, 0.5773, 0.5], ["Rh", "2c", 0, 0.5, 0], ["Ga", "4h", 0.0747, 0.8329, 0.5]], "relaxed_in": "r²SCAN", "before_relaxation": {"source": "a calculated one from the Alexandria database", "space_group": "Pbam", "cell": {"a": 8.038, "b": 12.247, "c": 4.814}, "sites": [["La", "2a", 0, 0, 0], ["La", "4g", 0.1409, 0.294, 0], ["La", "4h", 0.1884, 0.5768, 0.5], ["Rh", "2c", 0, 0.5, 0], ["Ga", "4h", 0.0759, 0.834, 0.5]]}}, "values": {"formation_energy_eV_per_atom": -0.59, "energy_above_hull_meV_per_atom": 6, "cohesive_energy_eV_per_atom": 4.44, "band_gap_eV": 0.0, "states_at_fermi_level_per_eV_per_atom": 0.88, "unenhanced_sommerfeld_coefficient_mJ_per_K2_per_mol_of_atoms": 2.07, "density_g_per_cm3": 6.57, "volume_Å3_per_atom": 29.62, "magnetic_order": "none", "dimensions_of_bonding": 3, "is_polar": false, "nearest_neighbours_Å": {"La–Rh": 2.74, "La–Ga": 3.21}, "neighbours": {"La1": "4 Ga at 3.21 Å and 8 La (4 at 3.60, 2 at 3.80 and 2 at 3.82 Å)", "La2": "1 Rh at 2.74 Å, 4 Ga (2 at 3.35 and 2 at 3.36 Å) and 6 La at 3.80 to 3.90 Å", "La3": "2 Rh at 3.00 Å, 3 Ga (1 at 3.26, 1 at 3.30 and 1 at 3.55 Å) and 7 La at 3.58 to 3.90 Å", "Rh": "6 La (2 at 2.74 and 4 at 3.00 Å) [octahedron, angles 73 to 107°]", "Ga": "9 La at 3.21 to 3.55 Å"}, "lowest_mixture_of_other_formulas": [{"formula": "La7Rh3", "space_group": "P6_3mc", "share_of_atoms": 0.417, "formation_energy_eV_per_atom": -0.572, "structure_is_from": "the Materials Project"}, {"formula": "La5Ga3", "space_group": "P4/ncc", "share_of_atoms": 0.333, "formation_energy_eV_per_atom": -0.557, "structure_is_from": "the Materials Project"}, {"formula": "LaGa", "space_group": "Cmcm", "share_of_atoms": 0.25, "formation_energy_eV_per_atom": -0.69, "structure_is_from": "the Materials Project"}], "energy_above_that_mixture_meV_per_atom": 6}, "notes_on_the_results": {"notes": ["DFT reaches this structure both by itself and after a learned potential has taken the relaxation's first steps. No distortion of lower symmetry was looked for, except any that an order of spins or orbitals brings, so the crystal may be unstable against one.", "No lower state came from starting with parallel or opposed spins. The first, coarse run had moments, which died in the relaxation."]}, "run_times": {"relaxation_and_ground_state": ["The learned potential PET-MAD, first guess at the structure, which DFT may not use (16 atoms): 15 s on 4 vCPUs (AMD EPYC).", "r²SCAN single point, 3 runs (16 atoms): from 19 s (60 k-points, light settings) to 55 s (24 k-points, spin-polarised) on 4 vCPUs (AMD EPYC), summing to 2.1 min.", "r²SCAN single point, 12 runs (16 atoms): from 14 s to 25 s (both of those: 60 k-points, spin-polarised, light settings) on 16 vCPUs (AMD EPYC), summing to 3.6 min.", "r²SCAN relaxation, 3 runs (16 atoms): from 13 s (36 k-points, 4 steps) to 75 s (96 k-points, spin-polarised, 7 steps) on 16 vCPUs (AMD EPYC), summing to 2.6 min.", "r²SCAN single point with band energies (16 atoms, 96 k-points, bands at 108 k-points): 35 s on 16 vCPUs (AMD EPYC).", "Together these used 2.0 vCPU-hours."]}}